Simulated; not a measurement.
{"formula": "CsKGa2H8", "space_group": "R-3", "property": "Bader charges", "method": {"name": "r²SCAN, with Bader's analysis of the density", "program": "our DFT code", "known_error": "In our tests on over 100 crystals, our DFT code's and VASP's mean charges of an element differed by 0.01 e in the median, and by about 0.3 e at most, in perchlorates, where our DFT code's match a calculation with all the electrons."}, "notes": ["A Bader charge is not an oxidation state: in a salt it's usually smaller, and in an alloy it also counts how the atoms share the space.", "Our own script averages the atoms' charges, and gives any maximum of the density on a bond between two like atoms of a non-metal or metalloid to those atoms.", "The remaining notes are on the crystal's structure and ground state.", "The gap in r²SCAN is typically 20 to 30% too narrow, by our tests."], "structure": {"cell": {"a": 5.467, "c": 25.58}, "sites": [["Cs", "3a", 0, 0, 0], ["K", "3b", 0, 0, 0.5], ["Ga", "6c", 0, 0, 0.2475], ["H", "6c", 0, 0, 0.3097], ["H", "18f", 0.0333, 0.428, 0.4389]], "relaxed_in": "r²SCAN", "starting_structure": "a calculated one from the Alexandria database"}, "values": {"mean_charges_e": {"Cs": 0.84, "K": 0.86, "Ga": 1.04, "H": -0.47}, "mean_basin_volumes_Å3": {"Cs": 39.3, "K": 23.8, "Ga": 18.3, "H": 14.3}}, "ground_state": {"method": "r²SCAN", "program": "our DFT code", "energy_above_hull_meV_per_atom": 14, "magnetic_order": "none"}, "notes_on_the_results": {"notes": ["The basins leave out 3% of the cell, where the density is under 0.001 electrons per bohr³."]}, "run_times": {"this_property": ["Our DFT code, r²SCAN single point with Bader charges (12 atoms, 196 k-points): 20 s on 4 vCPUs (Intel Xeon)."]}}